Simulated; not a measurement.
{"molecule": "Mo(NtBu)F", "what": "The cross section and rate for the ionisation of (tert-butylimido)fluoromolybdenum by electrons, with its polarisability, in the gas", "formula": "C4H9FMoN", "ligands": {"NtBu": "tert-butylimido"}, "about": "Each species is calculated as one molecule in vacuum, in its lowest form found. Molecules are chosen to fill series, and some have never been made.", "series": ["The ions of M(NtBu)F, in the gas", "The ions of MoFX (X doubly bound), in the gas", "The ions of Mo(NtBu)X, in the gas", "The ions of Mo(NtBu)ₙF, in the gas", "The ions of Mo(NtBu)Fₙ, in the gas"], "method": {"structure": "The lowest form found of the neutral, a quartet, from starts that the learned potential OrbMol-v2 proposed. It was relaxed in ωB97X-D3(BJ), in PySCF.", "cross_section": "The binary-encounter-Bethe (BEB) model of Kim and Rudd (Phys. Rev. A 50, 3954), a formula with no fitted constant, on the binding and kinetic energies of Hartree–Fock orbitals from PySCF 2.15.1. Those are in def2-TZVP. The level with the largest share (100%) of the orbital that ωB97X-D3(BJ)'s ion lacks is moved to ωB97M-V's vertical ionisation energy, as is any that lies above that, and the others keep Hartree–Fock's energies, which are often too deep. The rates depend strongly on those levels, so they're rougher than the peak. It's the total over all the ions that a collision gives, but leaves out excitation followed by autoionisation. Orbitals of like energies are listed together. Atoms beyond Ne have that basis uncontracted, and SBKJC core potentials, after Huo and Kim (Chem. Phys. Lett. 319, 576). Ionisation from those cores is left out.", "on_G₀W₀'s_levels": "The same sum, on ωB97X-D3(BJ)'s orbitals in that basis, with their binding energies from PySCF's G₀W₀ (density-fitted, by analytic continuation), and with no level moved. Each estimates a band of the photoelectron spectrum, without spin–orbit coupling, though beyond about 20 eV a real band often breaks up into satellites. Levels that DFT puts deeper than 40 eV only keep DFT's energies, and are marked so. A level's make-up is Löwdin's, in the free atoms' orbitals. Each spin has levels of its own, which only roughly stand for the ion's multiplets.", "dipole_and_polarisability": "ωB97M-V without its VV10 term, in PySCF, with all electrons in x2c-TZVPPall and diffuse functions. The polarisability is the electronic part alone, from the dipole in small static fields."}, "checks_against_measurements": ["On 1 measured peak cross section of a transition metal's compound, BEB on Hartree–Fock's levels is off by 0.30 Å² (2.0%), but that is too few to judge. BEB on G₀W₀'s levels is off by 9.7%.", "The rates, and the cross sections away from the peak, aren't checked.", "On 23 measured first photoelectron bands of transition metals' compounds (mostly closed shells), G₀W₀ is off by a mean of 0.25 eV (2.6%) and at most 0.7 eV, which passes the limit of 5% that was set beforehand. Their deeper levels aren't checked.", "On 16 measured polarisabilities (of hydrides, halides, three metallocenes and OsO4), ωB97M-V is off by a mean of 0.31 Å³ (3.6%), which passes the limit of 6% that was set beforehand, as do its trends. It had no case like this one, so this counts as unchecked."], "doubts": ["Some of these results are doubtful; see the notes after them."], "vertical_ionisation_energy_eV": {"ωB97M-V": 7.75, "PBE0-D3(BJ)": 7.85, "r²SCAN-D4": 7.96, "B2GP-PLYP-D3(BJ)": 8.0, "CCSD(T)": 7.94}, "Hartree–Fock_orbitals_[binding_eV,kinetic_eV,electrons]": [[8.5, 28.0, 1, "moved to the ionisation energy"], [10.2, 46.3, 1], [10.4, 49.5, 1], [11.4, 52.4, 2], [12.0, 44.0, 2], [13.3, 34.0, 2], [13.7, 49.8, 1], [13.9, 41.6, 2], [14.0, 35.7, 1], [14.3, 28.5, 2], [15.1, 27.9, 2], [15.4, 49.4, 2], [15.4, 56.4, 2], [15.7, 72.1, 2], [16.0, 66.7, 2], [16.7, 27.1, 2], [17.1, 29.5, 2], [17.7, 41.7, 2], [20.4, 44.3, 2], [25.7, 34.8, 4], [26.1, 47.8, 1], [27.8, 46.8, 1], [31.4, 40.1, 1], [32.7, 48.4, 1], [39.9, 105.4, 2], [47.0, 51.5, 2], [49.5, 49.4, 1], [53.7, 49.5, 3], [79.7, 33.1, 1], [84.3, 32.5, 1], [305.9, 435.9, 8], [423.8, 602.0, 2], [712.9, 1013.4, 2]], "BEB_cross_section_Å²": {"8 eV": 0.0317, "10 eV": 0.302, "12 eV": 0.75, "15 eV": 2.01, "20 eV": 5.52, "30 eV": 11.0, "50 eV": 15.8, "70 eV": 17.1, "100 eV": 17.0, "200 eV": 14.0, "500 eV": 8.42, "1000 eV": 5.16}, "its_peak": {"eV": 82, "Å²": 17.2}, "BEB_rate_coefficient_for_Maxwellian_electrons_m³_per_s": {"kT = 2 eV": {"value": 4.8e-16, "with_the_methods'_highest_and_lowest_ionisation_energies": [4.3e-16, 4.8e-16]}, "kT = 3 eV": {"value": 3.3e-15, "with_the_methods'_highest_and_lowest_ionisation_energies": [3.1e-15, 3.3e-15]}, "kT = 5 eV": {"value": 2.1e-14, "with_the_methods'_highest_and_lowest_ionisation_energies": [2e-14, 2.1e-14]}, "kT = 10 eV": {"value": 1.1e-13, "with_the_methods'_highest_and_lowest_ionisation_energies": [1.1e-13, 1.1e-13]}}, "on_G₀W₀'s_levels": {"G₀W₀_levels_[binding_eV,kinetic_eV,electrons,make-up]": [[8.1, 28.9, 1, "50% Mo 5s, 36% Mo 4d"], [9.1, 54.2, 2, "86% Mo 4d"], [10.2, 47.1, 3, "47% N 2p, 24% Mo 4d"], [10.4, 47.3, 1, "37% Mo 4d, 37% N 2p"], [12.3, 54.8, 1, "34% C 2p, 24% N 2p"], [12.5, 35.2, 2, "60% C 2p, 26% H 1s"], [12.5, 47.0, 2, "44% C 2p"], [12.6, 38.8, 1, "54% C 2p, 25% H 1s"], [13.4, 29.2, 2, "57% C 2p, 41% H 1s"], [13.7, 69.8, 4, "74% F 2p"], [14.2, 30.4, 1, "53% C 2p, 31% H 1s"], [14.2, 33.9, 3, "50% C 2p, 29% H 1s"], [14.3, 62.1, 2, "52% F 2p"], [15.5, 28.0, 4, "64% C 2p, 23% H 1s"], [16.0, 39.4, 2, "44% C 2p"], [18.0, 44.9, 2, "25% C 2p, 20% H 1s"], [22.6, 35.6, 4, "47% C 2s, 32% H 1s"], [23.1, 48.7, 2, "32% N 2s, 25% C 2s"], [27.0, 43.5, 2, "46% C 2s, 24% N 2s"], [34.2, 107.1, 2, "92% F 2s"], [44.1, 51.0, 2, "100% Mo 4p", "DFT's"], [45.8, 49.2, 1, "93% Mo 4p", "DFT's"], [46.9, 50.0, 3, "98% Mo 4p", "DFT's"], [71.9, 33.2, 1, "97% Mo 4s", "DFT's"], [73.8, 33.1, 1, "97% Mo 4s", "DFT's"], [279.8, 435.5, 8, "99% C 1s", "DFT's"], [392.3, 601.3, 2, "100% N 1s", "DFT's"], [672.1, 1012.9, 2, "100% F 1s", "DFT's"]], "BEB_cross_section_Å²": {"10 eV": 0.341, "12 eV": 1.16, "15 eV": 3.16, "20 eV": 7.58, "30 eV": 13.8, "50 eV": 18.9, "70 eV": 20.2, "100 eV": 19.8, "200 eV": 16.0, "500 eV": 9.56, "1000 eV": 5.83}, "its_peak": {"eV": 77, "Å²": 20.2}, "BEB_rate_coefficient_for_Maxwellian_electrons_m³_per_s": {"kT = 2 eV": 6.5e-16, "kT = 3 eV": 4.7e-15, "kT = 5 eV": 2.8e-14, "kT = 10 eV": 1.4e-13}, "agreement": "Its first level, at 8.06 eV, is 4% above ωB97M-V's vertical ionisation energy. Its peak is 17% above that on Hartree–Fock's levels, and its rate at kT = 3 eV is 41% above theirs."}, "in_ωB97M-V": {"dipole_moment_D": 2.85, "mean_polarisability_Å³": 15.9}, "atoms_in_ωB97X-D3(BJ)_Å": "Mo 0.000 0.000 0.000; C -0.665 3.970 0.256; C -1.158 2.846 -0.665; C -2.689 2.749 -0.629; C -0.663 3.066 -2.101; N -0.617 1.597 -0.173; H -1.061 4.943 -0.077; H -0.997 3.792 1.290; H 0.434 4.019 0.249; H -3.038 2.555 0.397; H -3.038 1.929 -1.275; H -3.143 3.689 -0.981; H 0.437 3.103 -2.128; H -1.000 2.246 -2.754; H -1.054 4.015 -2.503; F 0.546 -1.744 -0.600", "notes_on_the_results": {"doubts": ["In the reference determinant of CCSD(T), Mo(NtBu)F⁺ at the neutral's structure is a mixture of spins (⟨S²⟩ is 2.17, against 2.00 for a pure triplet), which makes CCSD(T) and B2GP-PLYP-D3(BJ) less sure."]}, "run_times": ["ωB97X-D3(BJ) relaxations of a neutral species, with its vibrations, and its single points in four functionals and with spin–orbit coupling, and its ions at that structure, its Hartree–Fock orbitals and its dipole in small fields, in PySCF (16 atoms): 1,683 s on 8 vCPUs (AMD EPYC).", "ωB97X-D3(BJ) single points of a neutral and its cation, with the neutral's Hartree–Fock orbitals and G0W0 levels, in PySCF (16 atoms): 208 s on 8 vCPUs (AMD EPYC)."]}